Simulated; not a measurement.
{"formula": "WMo3Fe8", "space_group": "R3m", "property": "orbital make-up of the electronic states", "method": {"name": "r²SCAN, with Löwdin's projections of the states", "program": "our DFT code", "known_error": "In our tests on 61 crystals, our DFT code and VASP agreed within 0.05 eV on a centre and 1 point on a share nine times in ten, but another choice of orbitals often changes a share by 10 to 60% of itself, and typically moves a centre by 0.1 eV, or by 0.3 for an early metal's d and 0.7 for a metal's p."}, "notes": ["Our DFT code projects the states on free atoms' orbitals, made orthogonal by Löwdin's method, and our own script averages over energy, so counts and shares are approximate.", "A shell's centre is the mean energy of the middle 80% of its filled states, over all its element's atoms, and its marks are the means around their 10% and 90% points. Its count includes its share of the bonds, so a formally empty shell has one too.", "Energies are from the Fermi level, and states are counted down to −12 eV, or −17 for W 5d and Mo 4d. A shell may have gaps between its marks, so its centre is a mean and needn't be a level. Weight in a distant band can pull a mark far out, and the centre too.", "Densities of states are of both spins, and are converged to about 5%, except beside narrow peaks and in dips. Those at the Fermi level are averaged over about 0.1 eV, so beside a steep edge they take in its tail.", "The rest of the states lies in shells that aren't named, such as most elements' outer s, or in no orbital, as between the atoms. Most metals' empty p shells aren't projected on, so their neighbours' counts and shares take in part of that weight.", "These states are calculated without spin–orbit coupling, which would split W 5d.", "The remaining notes are on the crystal's structure and ground state.", "r²SCAN puts the magnetic metals Cr, Fe and Co too low in energy beside many of their compounds, so one that has been made can seem unstable, most of all where that element is among its competing phases.", "r²SCAN can give a metal moments that are too large, or that the real one lacks, and can choose the wrong order."], "values": {"filled_shells": {"W 5d": {"electrons_per_atom": 5.0, "centre_eV": -2.59, "lower_mark_eV": -4.9, "upper_mark_eV": -0.6}, "Mo 4d": {"electrons_per_atom": 5.4, "centre_eV": -2.41, "lower_mark_eV": -4.8, "upper_mark_eV": -0.6}, "Fe 3d": {"electrons_per_atom": 6.7, "centre_eV": -2.79, "lower_mark_eV": -4.8, "upper_mark_eV": -0.9}}, "states_at_the_fermi_level_per_eV_per_atom": 0.99, "mean_states_per_eV_per_atom_in_ranges_from_the_fermi_level": {"−1.5 to 0 eV": 1.14, "−0.3 to 0 eV": 0.8, "0 to 0.3 eV": 1.01, "0 to 1.5 eV": 0.78}, "shares_at_the_fermi_level_percent": {"Fe 3d": 49, "Mo 4d": 34, "W 5d": 9, "the rest": 8}, "states_at_the_fermi_level_per_eV_per_atom_of_its_element": {"W 5d": 1.09, "Mo 4d": 1.35, "Fe 3d": 0.73}}, "structure": {"cell": {"a": 4.788, "c": 23.46}, "sites": [["W", "3a", 0, 0, 0], ["Mo", "3a", 0, 0, 0.1248], ["Mo", "3a", 0, 0, 0.5], ["Mo", "3a", 0, 0, 0.6252], ["Fe", "3a", 0, 0, 0.3126], ["Fe", "3a", 0, 0, 0.8125], ["Fe", "9b", 0.1665, 0.8335, 0.896], ["Fe", "9b", 0.1667, 0.8333, 0.3957]], "relaxed_in": "r²SCAN", "starting_structure": "a calculated one from the Alexandria database"}, "ground_state": {"method": "r²SCAN", "program": "our DFT code", "energy_above_hull_meV_per_atom": 148, "magnetic_order": "ferromagnetic"}, "notes_on_the_results": {"notes": ["Within 1.5 eV of the Fermi level the density of states, per eV and atom and averaged over about 0.1 eV, is highest (1.94) at −1.35 eV. It stays above half of that from −2.68 to −0.83 eV, which reaches beyond those 1.5 eV. Within 1.5 eV of the Fermi level it is lowest (0.40) at +1.10 eV.", "The remaining notes are on the crystal's structure and ground state.", "Another structure of this formula, one from Alexandria in space group P3m1, lies 8 meV per atom below the crystal."]}, "run_times": {"this_property": ["Our DFT code, r²SCAN single point with density of states (12 atoms, 9×9×9 k-mesh, 16×16×16 k-mesh for the density of states, spin-polarised): 4.7 min on 16 vCPUs (Intel Xeon)."]}}